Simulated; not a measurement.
{"formula": "Li2YMnSe4", "space_group": "P2/m", "property": "magnetic ground state among collinear orders", "method": {"name": "r²SCAN", "program": "dft", "known_error": "On metals of V to Ni other than oxides and halides in our tests, it told rightly whether a magnet has a net moment or is an antiferromagnet in 82 of 96, made strong magnets' net moments 14% too large on average, and gave moments to 13 of 22 that have no magnetic order. Its competing phases and elements may have used any of our builds. Put on one zero, their energies agreed within 0.13 meV per atom in nine of ten, but about one magnetic run in fifty ended in another state."}, "notes": ["The moments are spins alone, and a site's is that within a sphere whose radius is about 0.4 of its atom's shortest bond.", "A label such as Se1 counts that element's sites, in the structure's order.", "The polarisation is averaged over about 0.1 eV.", "Without a U, r²SCAN can turn an insulating sulfide or selenide with moments into a metal, as r²SCAN did GaV₄S₈ in our tests, though most such metals had no gap in HSE06 either.", "r²SCAN can give a metal moments that are too large, or that the real one lacks, and can choose the wrong order."], "caution": "Some of these results are doubtful; see the notes after them.", "structure": {"cell": {"a": 6.73, "b": 3.922, "c": 6.776, "beta": 109.05}, "sites": [["Li", "1a", 0, 0, 0], ["Li", "1e", 0.5, 0.5, 0], ["Y", "1f", 0, 0.5, 0.5], ["Mn", "1g", 0.5, 0, 0.5], ["Se", "2m", 0.2695, 0, 0.7471], ["Se", "2n", 0.2706, 0.5, 0.2583]], "relaxed_in": "r²SCAN", "starting_structure": "a calculated one from the Alexandria database"}, "values": {"magnetic_order": "ferromagnetic", "kind_of_order_is_decided_in_this_method": true, "net_moment_μB_per_formula_unit": 4.0, "magnetisation_T": 0.28, "site_moments_μB": {"Mn": 4.06, "Se1": -0.05, "Se2": -0.08}, "spin_polarisation_at_fermi_level_percent": 100, "whole_band_gap_of_the_insulating_spin_eV": 1.71, "list_of_orders": [{"order": "parallel spins", "energy_meV_per_magnetic_atom": 0}, {"order": "spins opposed in none of the Mn–Mn pairs at 3.92 Å, half at 6.73 Å and none at 6.78 Å", "energy_meV_per_magnetic_atom": 26}, {"order": "spins opposed in all of the Mn–Mn pairs at 3.92 Å, all at 6.73 Å and all at 6.78 Å", "energy_meV_per_magnetic_atom": 30}, {"order": "spins opposed in none of the Mn–Mn pairs at 3.92 Å, all at 6.73 Å and none at 6.78 Å", "energy_meV_per_magnetic_atom": 49}]}, "ground_state": {"method": "r²SCAN", "program": "dft", "energy_above_hull_meV_per_atom": 49}, "notes_on_the_results": {"notes": ["By their coarse meshes of k-points, the list's energies can be several meV off.", "This is the lowest state found from nine collinear starts. The list's distances and energies, per Mn, are from rougher runs with fewer k-points, on the structure relaxed from parallel spins. With the full k-points, and relaxed only where that promised a gain, the best other state of short period (spins opposed in all of the pairs at 3.92 Å, all at 6.73 Å and all at 6.78 Å) lies 35 meV per Mn higher. An order that turns over less often, as with two layers up and two down, or unevenly, as with one spin in four, lies closer to parallel spins, at +26 meV per Mn in the rougher runs, but isn't counted as the best other state. The list leaves out further states, from +49 up.", "It is a half-metal, with its gap in the minority spin."]}}